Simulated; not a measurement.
{"formula": "Pd2F5", "space_group": "C2/c", "property": "phonon spectrum", "method": {"name": "harmonic phonons by finite displacements in r²SCAN", "program": "Our DFT code for the forces and phonopy 4.13 for the interpolation, with our own scripts for the force constants and sums", "known_error": "In our tests of r²SCAN, 11 of 136 crystals with a measured structure had an imaginary mode, and in 7 crystals whose lowest mode was at 20i to 73i cm⁻¹, VASP's lay within 9 cm⁻¹ of it."}, "notes": ["The force constants are from frozen waves at 6 distinct wavevectors, on a superlattice that is at least 9 Å across.", "The electrons are smeared by 0.15 eV, which weakens any anomaly that comes from the Fermi surface.", "The zone's boundary is listed only where a wave doubles the cell.", "The k-points can move a metal's low modes far: in our tests a denser mesh raised one by half in one metal, and made a large imaginary one real in another.", "The spectrum is that of this magnetic state, and weak moments that the real metal lacks could hide an instability.", "The dispersion's lines are in the reciprocal axes of the conventional cell, and run from Γ up to the wave that doubles the primitive cell. A point with * is interpolated, which is least sure for the lowest branches, and can make a real mode imaginary. On a superlattice under 10 Å across, a low mode with * can be off by half or more, as one was in our test of HfVGe.", "A negative frequency is an imaginary one.", "Wavevectors q are in the reciprocal axes of the conventional cell.", "The remaining notes are on the crystal's structure and ground state.", "Without a U, r²SCAN can turn an insulating oxide or halide with moments into a metal.", "r²SCAN can give a metal moments that are too large, or that the real one lacks, and can choose the wrong order."], "caution": "Some of these results are doubtful; see the notes after them.", "values": {"has_imaginary_modes": true, "most_imaginary_frequency_cm-1": -401, "most_imaginary_at": "Γ", "highest_frequency_cm-1": 487, "optical_frequencies_at_gamma_cm-1": [-401, -271, 92, 96, 113, 120, 124, 131, 142, 150, 150, 158, 174, 179, 180, 186, 193, 216, 219, 224, 228, 269, 292, 293, 296, 297, 299, 307, 315, 316, 319, 392, 392, 464, 465, 466, 467, 471, 473], "frequencies_at_zone_boundary_cm-1": {"q = (0, 0, 1/2)": [-341, -341, 51, 51, 85, 85, 101, 101, 119, 119, 130, 130, 152, 152, 161, 161, 174, 174, 190, 190, 214, 214, 240, 240, 282, 282, 287, 287, 300, 300, 306, 306, 314, 314, 394, 394, 460, 460, 467, 467, 470, 470], "q = (1/2, 1/2, 0)": [-27, 59, 80, 88, 90, 98, 104, 117, 120, 121, 137, 142, 152, 156, 170, 175, 179, 187, 204, 215, 224, 225, 234, 238, 259, 271, 278, 279, 291, 301, 308, 310, 327, 332, 381, 383, 449, 454, 463, 465, 470, 474], "q = (1, 0, 0)": [38, 41, 61, 84, 92, 103, 107, 139, 139, 145, 147, 147, 157, 161, 175, 179, 187, 195, 210, 216, 220, 225, 239, 246, 261, 266, 278, 291, 294, 295, 312, 321, 351, 355, 367, 376, 431, 437, 465, 474, 475, 483], "q = (1/2, 1/2, 1/2)": [67, 76, 76, 82, 91, 96, 107, 116, 125, 137, 138, 145, 148, 158, 161, 165, 175, 190, 199, 215, 216, 223, 229, 243, 255, 265, 290, 290, 299, 310, 311, 312, 317, 337, 379, 382, 448, 452, 466, 469, 475, 475], "q = (1, 0, 1/2)": [71, 71, 81, 81, 103, 103, 115, 115, 122, 122, 138, 138, 167, 167, 170, 170, 192, 192, 211, 211, 231, 231, 248, 248, 254, 254, 277, 277, 293, 293, 307, 307, 360, 360, 372, 372, 431, 431, 467, 467, 476, 476]}, "dispersion_cm-1": {"(ζ, 0, 0)": {"ζ = 0": [-401, -271, 0, 0, 0, 92, 96, 113, 120, 124, 131, 142, 150, 150, 158, 174, 179, 180, 186, 193, 216, 219, 224, 228, 269, 292, 293, 296, 297, 299, 307, 315, 316, 319, 392, 392, 464, 465, 466, 467, 471, 473], "ζ = 1/2*": [-272, -148, 21, 24, 70, 83, 101, 102, 122, 132, 134, 149, 154, 156, 156, 177, 182, 182, 188, 195, 209, 224, 225, 228, 267, 286, 291, 294, 295, 302, 309, 316, 321, 326, 380, 384, 458, 461, 466, 472, 478, 479], "ζ = 1": [38, 41, 61, 84, 92, 103, 107, 139, 139, 145, 147, 147, 157, 161, 175, 179, 187, 195, 210, 216, 220, 225, 239, 246, 261, 266, 278, 291, 294, 295, 312, 321, 351, 355, 367, 376, 431, 437, 465, 474, 475, 483]}, "(0, ζ, 0)": {"ζ = 0": [-401, -271, 0, 0, 0, 92, 96, 113, 120, 124, 131, 142, 150, 150, 158, 174, 179, 180, 186, 193, 216, 219, 224, 228, 269, 292, 293, 296, 297, 299, 307, 315, 316, 319, 392, 392, 464, 465, 466, 467, 471, 473], "ζ = 1/2*": [-11, 67, 78, 88, 90, 97, 99, 115, 118, 131, 136, 140, 146, 150, 177, 178, 180, 185, 210, 216, 227, 229, 236, 244, 253, 264, 274, 285, 288, 299, 305, 320, 320, 327, 377, 386, 450, 456, 461, 466, 473, 474], "ζ = 1": [38, 41, 61, 84, 92, 103, 107, 139, 139, 145, 147, 147, 157, 161, 175, 179, 187, 195, 210, 216, 220, 225, 239, 246, 261, 266, 278, 291, 294, 295, 312, 321, 351, 355, 367, 376, 431, 437, 465, 474, 475, 483]}, "(0, 0, ζ)": {"ζ = 0": [-401, -271, 0, 0, 0, 92, 96, 113, 120, 124, 131, 142, 150, 150, 158, 174, 179, 180, 186, 193, 216, 219, 224, 228, 269, 292, 293, 296, 297, 299, 307, 315, 316, 319, 392, 392, 464, 465, 466, 467, 471, 473], "ζ = 1/4*": [-382, -293, 23, 37, 54, 80, 103, 115, 121, 121, 132, 137, 145, 149, 153, 170, 175, 186, 190, 191, 209, 220, 231, 234, 273, 285, 292, 294, 299, 300, 306, 310, 316, 317, 393, 393, 460, 463, 464, 468, 470, 473], "ζ = 1/2": [-341, -341, 51, 51, 85, 85, 101, 101, 119, 119, 130, 130, 152, 152, 161, 161, 174, 174, 190, 190, 214, 214, 240, 240, 282, 282, 287, 287, 300, 300, 306, 306, 314, 314, 394, 394, 460, 460, 467, 467, 470, 470]}}, "density_of_states": {"bin_width_cm-1": 25, "percent_of_modes": [0, 2, 3, 6, 8, 9, 8, 7, 6, 6, 4, 9, 8, 3, 1, 4, 0, 1, 10, 3], "percent_imaginary": 2.6}, "mean_frequency_cm-1": null, "zero_point_energy_meV_per_atom": null, "vibrational_entropy_J_per_K_mol_atoms": null, "isochoric_heat_capacity_J_per_K_mol_atoms": null}, "structure": {"cell": {"a": 12.993, "b": 4.878, "c": 5.97, "beta": 102.28}, "sites": [["Pd", "8f", 0.1436, 0.2428, 0.2883], ["F", "4e", 0, 0.4136, 0.25], ["F", "8f", 0.1017, 0.0827, 0.9538], ["F", "8f", 0.2033, 0.4178, 0.64]], "relaxed_in": "r²SCAN", "starting_structure": "a calculated one from the Alexandria database"}, "ground_state": {"method": "r²SCAN", "program": "our DFT code", "energy_above_hull_meV_per_atom": 53, "magnetic_order": "antiferromagnetic"}, "notes_on_the_results": {"notes": ["The imaginary modes weren't calculated again with more k-points, although too few can make one where the bands are steep.", "There are imaginary modes at 3 of the 6 wavevectors that were calculated. The lowest calculated mode is 401i cm⁻¹ at Γ. It has 100% of its kinetic energy on F. F moves furthest. So in r²SCAN the crystal would distort at 0 K, but that functional can invent such a mode in a magnetic metal. In our test it gave a stable ferromagnet (hcp Co) a mode of about 250i cm⁻¹ in two codes, where PBEsol has a real one at 266 cm⁻¹.", "The sums over the modes don't count as values, since they need every mode to be real. With every imaginary mode, which is 2.6% of all, taken as a real one of the same size, the sums over the zone give a mean frequency of 242 cm⁻¹, a zero-point energy of 44.9 meV per atom, and at 298 K an entropy of 26.8 and a heat capacity of 21.9 J/(K·mol of atoms). The lowest gap in the spectrum runs from 394 to 429 cm⁻¹.", "It's calculated as a metal, without LO–TO splitting, so if the real crystal has a gap, the top of each band of modes may be too low.", "The forces are those of its calculated antiferromagnetic order at 0 K.", "The remaining notes are on the crystal's structure and ground state.", "Against the structure on which the magnetic orders were first compared, the lowest one's relaxation strains the crystal by up to 3.4% and shifts atoms by up to 0.04 Å."]}, "run_times": {"this_property": ["Our DFT code, r²SCAN single point, 102 runs (spin-polarised): from 24 s (14 atoms, 256 k-points) to 82 s (28 atoms, 128 k-points) on 16 vCPUs (AMD EPYC), summing to 92 min.", "phonopy, phonon spectrum and thermal properties from given force constants (14 atoms): 3 s on 4 vCPUs (AMD EPYC).", "phonopy, phonon density of states from given force constants (14 atoms): 2 s on 4 vCPUs (AMD EPYC).", "phonopy, phonon dispersion from given force constants (14 atoms): 2 s on 4 vCPUs (AMD EPYC).", "Together these used 24 vCPU-hours."]}}